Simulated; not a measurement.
{"formula": "Fe6IrSi", "space_group": "P4/mmm", "property": "relaxed structure and formation energy", "method": {"name": "r²SCAN", "program": "dft", "known_error": "On magnetic metals in our tests, it missed measured formation enthalpies by 0.08 eV per atom and volumes by 2% on average. Its competing phases and elements may have used any of our builds. Put on one zero, their energies agreed within 0.13 meV per atom in nine of ten, but about one magnetic run in fifty ended in another state."}, "notes": ["A learned potential took the relaxation's first steps, and DFT finished it. No distortion of lower symmetry was looked for, except any that an order of spins or orbitals brings, so the crystal may be unstable against one.", "The values with spin–orbit coupling rest on a further run, with no atom moved and the spins started along c. All the others leave it out.", "The hull is built from a list of measured and predicted phases of these elements, in the same method. Most of those were relaxed by a learned potential and then loosely by DFT, which in a few left the potential's cell as it was.", "In our tests the cohesive energies of 22 transition metals missed by 0.4 eV per atom on average, and a compound carries its elements' errors in proportion.", "The states at the Fermi level are averaged over about 0.1 eV.", "A label such as Fe1 counts that element's sites, in the structure's order.", "The formation energy is relative to ferromagnetic bcc Fe, fcc Ir and diamond Si.", "Our list of phases has no other structure of this formula, so none was compared.", "r²SCAN puts the magnetic metals Cr, Fe and Co too low in energy beside many of their compounds, so one that has been made can seem unstable, most of all where that element is among its competing phases. In our tests, the formation energies of CoSb, Co₂P, Zr₂Co, HfCo₂, FeGe, FeSi and Cr₃Si lay about 0.1 to 0.2 eV per atom above measured ones, but those of Pt's alloys with Cr or Fe (CrPt₃, FePt, FePt₃ and Fe₃Pt) lay about as far below.", "The magnetic orders were compared without spin–orbit coupling, which is strong on Ir, and can change which is lowest.", "r²SCAN can give a metal moments that are too large, or that the real one lacks, and can choose the wrong order."], "values": {"formation_energy_eV_per_atom": -0.136, "energy_above_hull_meV_per_atom": 72, "cohesive_energy_eV_per_atom": 5.11, "band_gap_eV": 0.0, "states_at_fermi_level_per_eV_per_atom": 0.77, "unenhanced_sommerfeld_coefficient_mJ_per_K2_per_mol_of_atoms": 1.81, "density_g_per_cm3": 9.53, "volume_Å3_per_atom": 12.1, "magnetic_order": "ferromagnetic", "kind_of_order_is_decided_in_this_method": true, "net_moment_μB_per_formula_unit": 16.71, "formation_energy_with_spin_orbit_eV_per_atom": -0.137, "band_gap_with_spin_orbit_eV": 0.0, "states_at_fermi_level_with_spin_orbit_per_eV_per_atom": 0.75, "dimensions_of_bonding": 3, "is_polar": false, "nearest_neighbours_Å": {"Fe–Fe": 2.49, "Fe–Si": 2.49, "Fe–Ir": 2.52}, "neighbours": {"Fe1": "8 Fe at 2.49 Å, 4 Si at 2.89 Å and 2 Ir at 2.89 Å", "Fe2": "8 Fe at 2.52 Å, 4 Ir at 2.89 Å and 2 Si at 2.89 Å", "Fe3": "10 Fe (4 at 2.49 to 2.52 and 6 at 2.83 to 2.96 Å), 2 Si at 2.49 Å and 2 Ir at 2.52 Å", "Ir": "14 Fe (8 at 2.52 and 6 at 2.89 Å)", "Si": "14 Fe (8 at 2.49 and 6 at 2.89 Å)"}, "lowest_mixture_of_other_formulas": [{"formula": "Fe8Si", "space_group": "C2/m", "share_of_atoms": 0.346, "formation_energy_eV_per_atom": -0.115, "structure_is_from": "our own calculations"}, {"formula": "Fe2IrSi", "space_group": "P4/nmm", "share_of_atoms": 0.346, "formation_energy_eV_per_atom": -0.399, "structure_is_from": "our own calculations"}, {"formula": "Fe7Ir", "space_group": "Im-3m", "share_of_atoms": 0.308, "formation_energy_eV_per_atom": -0.096, "structure_is_by_analogy": true}], "energy_above_that_mixture_meV_per_atom": 72}, "structure": {"cell": {"a": 4.09, "c": 5.789}, "sites": [["Fe", "1a", 0, 0, 0], ["Fe", "1d", 0.5, 0.5, 0.5], ["Fe", "4i", 0, 0.5, 0.2445], ["Ir", "1b", 0, 0, 0.5], ["Si", "1c", 0.5, 0.5, 0]], "relaxed_in": "r²SCAN", "before_relaxation": {"source": "a calculated one from the Open Quantum Materials Database", "space_group": "P4/mmm", "cell": {"a": 4.042, "c": 5.722}, "sites": [["Fe", "1a", 0, 0, 0], ["Fe", "1d", 0.5, 0.5, 0.5], ["Fe", "4i", 0, 0.5, 0.2406], ["Ir", "1b", 0, 0, 0.5], ["Si", "1c", 0.5, 0.5, 0]]}}, "run_times": {"relaxation_and_ground_state": ["The learned potential PET-OMat, first guess at the structure, which DFT may not use (8 atoms): 10 s on 4 vCPUs (AMD EPYC).", "r²SCAN single point, 16 runs: from 6 s (8 atoms, 360 k-points, light settings) to 20 s (8 atoms, 864 k-points, spin-polarised) on 4 vCPUs (AMD EPYC), summing to 3.5 min.", "r²SCAN single point, 9 runs (16 atoms, spin-polarised): from 9 s (180 k-points, light settings) to 29 s (484 k-points) on 16 vCPUs (AMD EPYC), summing to 2.8 min.", "r²SCAN relaxation, 7 runs (spin-polarised): from 9 s (8 atoms, 392 k-points, 7 steps) to 54 s (16 atoms, 224 k-points, 10 steps) on 16 vCPUs (AMD EPYC), summing to 2.8 min.", "r²SCAN single point with band energies (8 atoms, 864 k-points, bands at 205 k-points, spin-polarised): 12 s on 16 vCPUs (AMD EPYC).", "r²SCAN single point with density of states (8 atoms, 245 k-points, 1,960-point k-mesh for the density of states, spin-polarised): 10 s on 16 vCPUs (AMD EPYC).", "r²SCAN+SOC single point with density of states (8 atoms, 245 k-points, 1,960-point k-mesh for the density of states): 31 s on 16 vCPUs (AMD EPYC).", "Together these used 2.0 vCPU-hours."]}}